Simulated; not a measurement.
{"formula": "Sr6AgIn5", "space_group": "Cmmm", "property": "plasma frequency and Fermi velocity", "method": {"name": "r²SCAN", "program": "The DFT code and BoltzTraP2 26.3.1", "known_error": "In our tests on 28 metals, its plasma frequencies missed the measured ones by 13% in the median and were mostly too high, most of all in the magnets Fe and FeSn, at 1.7 and 2.6 times the measured."}, "notes": ["BoltzTraP2 interpolated the bands from 4450 irreducible k-points. The sums over the Fermi surface are at 300 K, without spin–orbit coupling. The plasma frequency is Drude's, unscreened. All electrons are taken to have one mean free path λ, which isn't calculated. Correlations that make electrons heavier are left out."], "structure": {"cell": {"a": 5.65, "b": 16.979, "c": 8.212}, "sites": [["Sr", "4k", 0, 0, 0.2436], ["Sr", "8n", 0, 0.3375, 0.249], ["Ag", "2b", 0.5, 0, 0], ["In", "2c", 0.5, 0, 0.5], ["In", "4i", 0, 0.1746, 0], ["In", "4j", 0, 0.1688, 0.5]], "relaxed_in": "r²SCAN", "starting_structure": "a calculated one from the Alexandria database"}, "values": {"plasma_frequency_eV": 4.06, "rms_fermi_velocity_1e5_m_per_s": 6.08, "resistivity_times_mean_free_path_1e-16_ohm_m2": 20.0, "lowest_plasma_frequency_eV": 3.89, "highest_plasma_frequency_eV": 4.16, "resistivity_times_mean_free_path_along_best_axis_1e-16_ohm_m2": 19.5, "resistivity_times_mean_free_path_along_worst_axis_1e-16_ohm_m2": 20.3}, "ground_state": {"method": "r²SCAN", "program": "dft", "energy_above_hull_meV_per_atom": 33, "magnetic_order": "none"}, "notes_on_the_results": {"notes": ["The plasma frequency is 4.16 eV along b, 4.15 along a and 3.89 along c, with a root mean square of 4.06. On their own k-mesh, these sums have 0.56 states per eV and atom at the Fermi level.", "The resistivity times λ is 19.5 × 10⁻¹⁶ Ω m² along a, 20.1 along b and 20.3 along c, with a harmonic mean of 20.0."]}, "run_times": {"this_property": ["r²SCAN single point with band energies, 13 runs (12 atoms, 144 k-points): from 11 s (bands at 45 k-points) to 82 s (bands at 1,632 k-points) on 16 vCPUs (AMD EPYC), summing to 9.0 min.", "BoltzTraP2, band interpolation and Boltzmann transport, 5 runs (12 atoms, 8 bands): from 3 s (45 irreducible k-points) to 21 s (1,632 irreducible k-points) on 4 vCPUs (AMD EPYC), summing to 43 s.", "BoltzTraP2, band interpolation and Boltzmann transport (12 atoms, 8 bands, 4,450 irreducible k-points): 70 s on 32 vCPUs (AMD EPYC).", "Together these used 3.1 vCPU-hours."]}}